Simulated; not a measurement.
{"material": "HfS₂ on TiNBr", "family": "stacked monolayers of unlike semiconductors", "design": {"first": "TiNBr", "second": "HfS2"}, "what": "The band offsets of one monolayer on another. The barrier for an electron is the second sheet's conduction edge less the first's, and for a hole the first's valence edge less the second's. Where a sheet's two faces are of different elements, the one named last faces the other sheet. A polar sheet's free structure may be given either way up. No sheet's stability was tested. Structures are Cartesian, in Å.", "method": "Each free sheet is relaxed in r²SCAN+rVV10 within its structure type, after a rough relaxation in PBEsol. Its band edges against the vacuum are HSE06's, with r²SCAN's shift by spin–orbit coupling. A slightly strained common cell, relaxed in r²SCAN+rVV10, adds the dipole that joining makes. It stands for a twisted or incommensurate stack, on which the spacing and binding depend. The sheets' mixing of states and screening of each other are left out, as are excitons, and an alloy is one ordered cell. All is in VASP, without spin polarisation.", "check_against_measurements": {"summary": "No barrier for electrons was scored against a measurement in this family. Five between dichalcogenides of Mo, W or Pt were missed by 0.07 eV on average (Baranowski 2017, Li 2021, Catanzaro 2023, Zhao 2024, Zhang 2025). The one that was found for another sheet, from MoS₂ into BN, is converted from two measurements for holes that disagree (Xing 2020, Huberich 2026), and the calculation is 1.3 eV under their mean. The barrier for holes failed its check, mostly through doubtful measurements that it missed by up to 2.8 eV, as from WSe₂ into SnS₂ (Zribi 2019). It was 0.4 to 0.5 eV too small into BN from three dichalcogenides (Ulstrup 2019, Sushko 2020, Magorrian 2022), and 0.4 too large from MoSe₂ into PbI₂ (Xiao 2020). From WS₂ into GaS it is 0.97 eV, against 0.58 for stoichiometric GaS and 0.92 for a sulphur-poor film (Lu 2021). The least change below is a guess from those misses. No binding energy was checked.", "properties": {"barrier for electrons": {"bar": "unchecked", "least_change_taken_as_resolved": "0.6 eV"}}, "failed": {"barrier for holes": "an error in a change of 1.12 eV, against a bar of 0.35 and 1.07 for predicting no change, mostly through three doubtful measurements among nine"}}, "caution": "Some of these results are doubtful; see the notes after them.", "first": {"name": "TiNBr", "formula": "TiNBr", "structure_type": "rectangular, like FeOCl", "edges_against_the_facing_vacuum_eV": {"r2SCAN": {"valence": -6.545, "conduction": -5.611}, "HSE06": {"valence": -6.939, "conduction": -5.342}, "HSE06_with_spin_orbit_shift": {"valence": -6.931, "conduction": -5.334}}, "edges_in_this_cell's_zone": ["Γ", "Γ"], "gap_eV": 1.597, "least_direct_gap_eV": 1.597, "vacuum_rise_from_far_to_facing_side_eV": -0.0, "before_relaxing": {"symbols": ["Ti", "Ti", "N", "Br", "N", "Br"], "cell": [[3.349, 0.0, 0.0], [0.0, 3.927, 0.0], [0.0, 0.0, 19.49912]], "positions": [[0.0, 0.0, 10.41612], [1.6745, 1.9635, 9.083], [0.0, 1.9635, 10.16616], [1.6745, 0.0, 12.49912], [1.6745, 0.0, 9.33296], [0.0, 1.9635, 7.0]]}, "relaxed": {"symbols": ["Ti", "Ti", "N", "Br", "N", "Br"], "cell": [[3.354744, 0.0, 0.0], [0.0, 3.920715, 0.0], [0.0, 0.0, 19.479949]], "positions": [[0.0, 0.0, 10.496397], [1.677372, 1.960358, 8.983553], [0.0, 1.960358, 10.085304], [1.677372, 0.0, 12.479949], [1.677372, 0.0, 9.394645], [0.0, 1.960358, 7.0]]}}, "second": {"name": "HfS2", "formula": "HfS2", "structure_type": "octahedra, like CdI₂", "edges_against_the_facing_vacuum_eV": {"r2SCAN": {"valence": -6.692, "conduction": -5.065}, "HSE06": {"valence": -6.999, "conduction": -4.911}, "HSE06_with_spin_orbit_shift": {"valence": -6.925, "conduction": -4.918}}, "edges_in_this_cell's_zone": ["Γ", "M"], "gap_eV": 2.007, "least_direct_gap_eV": 2.883, "vacuum_rise_from_far_to_facing_side_eV": 0.0, "before_relaxing": {"symbols": ["S", "Hf", "S"], "cell": [[3.6465, 0.0, 0.0], [-1.82325, 3.157962, 0.0], [0.0, 0.0, 16.877623]], "positions": [[-0.0, 2.105308, 7.0], [0.0, 0.0, 8.438812], [1.82325, 1.052654, 9.877623]]}, "relaxed": {"symbols": ["S", "Hf", "S"], "cell": [[3.628752, 0.0, 0.0], [-1.814376, 3.142591, 0.0], [0.0, 0.0, 16.875097]], "positions": [[-0.0, 2.095061, 7.0], [-0.0, 0.0, 8.437548], [1.814376, 1.04753, 9.875097]]}}, "alignment": "type II, with electrons in TiNBr and holes in HfS₂, 1.54 eV apart", "barriers_from_first_into_second_eV": {"electron": 0.466, "hole": -0.057}, "stack": {"principal_strains": [[0.0135, -0.0074], [0.0076, -0.013]], "spacing_A": 3.399, "rigid_binding_meV_per_A2": 11.97, "rise_of_second_sheet_by_the_dipole_eV": 0.05, "before_relaxing": {"symbols": ["Ti", "Ti", "N", "Br", "N", "Br", "Ti", "Ti", "N", "Br", "N", "Br", "Ti", "Ti", "N", "Br", "N", "Br", "Ti", "Ti", "N", "Br", "N", "Br", "Ti", "Ti", "N", "Br", "N", "Br", "Ti", "Ti", "N", "Br", "N", "Br", "Ti", "Ti", "N", "Br", "N", "Br", "Ti", "Ti", "N", "Br", "N", "Br", "Ti", "Ti", "N", "Br", "N", "Br", "Ti", "Ti", "N", "Br", "N", "Br", "Ti", "Ti", "N", "Br", "N", "Br", "Ti", "Ti", "N", "Br", "N", "Br", "S", "Hf", "S", "S", "Hf", "S", "S", "Hf", "S", "S", "Hf", "S", "S", "Hf", "S", "S", "Hf", "S", "S", "Hf", "S", "S", "Hf", "S", "S", "Hf", "S", "S", "Hf", "S", "S", "Hf", "S", "S", "Hf", "S", "S", "Hf", "S", "S", "Hf", "S"], "cell": [[12.922049, 0.0, 0.0], [-3.068564, 12.287365, 0.0], [0.0, 0.0, 25.730046]], "positions": [[-0.403462, 10.239471, 10.496397], [2.160775, 10.751445, 8.983553], [0.828224, 11.775392, 10.085304], [0.929089, 9.215524, 12.479949], [0.929089, 9.215524, 9.394645], [0.828224, 11.775392, 7.0], [-0.201731, 5.119736, 10.496397], [2.362506, 5.63171, 8.983553], [1.029955, 6.655657, 10.085304], [1.13082, 4.095788, 12.479949], [1.13082, 4.095788, 9.394645], [1.029955, 6.655657, 7.0], [2.26164, 8.191577, 10.496397], [4.825877, 8.703551, 8.983553], [3.493326, 9.727498, 10.085304], [3.594191, 7.16763, 12.479949], [3.594191, 7.16763, 9.394645], [3.493326, 9.727498, 7.0], [4.725011, 11.263418, 10.496397], [7.289248, 11.775392, 8.983553], [9.025262, 0.511974, 10.085304], [6.057562, 10.239471, 12.479949], [6.057562, 10.239471, 9.394645], [9.025262, 0.511974, 7.0], [0.0, 0.0, 10.496397], [2.564237, 0.511974, 8.983553], [1.231686, 1.535921, 10.085304], [-1.736013, 11.263418, 12.479949], [-1.736013, 11.263418, 9.394645], [1.231686, 1.535921, 7.0], [2.463371, 3.071841, 10.496397], [5.027608, 3.583815, 8.983553], [3.695057, 4.607762, 10.085304], [3.795922, 2.047894, 12.479949], [3.795922, 2.047894, 9.394645], [3.695057, 4.607762, 7.0], [4.926742, 6.143683, 10.496397], [7.490979, 6.655657, 8.983553], [6.158428, 7.679604, 10.085304], [6.259293, 5.119736, 12.479949], [6.259293, 5.119736, 9.394645], [6.158428, 7.679604, 7.0], [7.390113, 9.215524, 10.496397], [9.95435, 9.727498, 8.983553], [8.621799, 10.751445, 10.085304], [8.722665, 8.191577, 12.479949], [8.722665, 8.191577, 9.394645], [8.621799, 10.751445, 7.0], [5.128473, 1.023947, 10.496397], [7.69271, 1.535921, 8.983553], [6.360159, 2.559868, 10.085304], [6.461024, 0.0, 12.479949], [6.461024, 0.0, 9.394645], [6.360159, 2.559868, 7.0], [7.591845, 4.095788, 10.496397], [10.156082, 4.607762, 8.983553], [8.82353, 5.63171, 10.085304], [8.924396, 3.071841, 12.479949], [8.924396, 3.071841, 9.394645], [8.82353, 5.63171, 7.0], [10.055216, 7.16763, 10.496397], [-0.302596, 7.679604, 8.983553], [-1.635147, 8.703551, 10.085304], [-1.534282, 6.143683, 12.479949], [-1.534282, 6.143683, 9.394645], [-1.635147, 8.703551, 7.0], [10.256947, 2.047894, 10.496397], [-0.100865, 2.559868, 8.983553], [11.488633, 3.583815, 10.085304], [11.589498, 1.023947, 12.479949], [11.589498, 1.023947, 9.394645], [11.488633, 3.583815, 7.0], [9.247791, 1.340225, 18.730046], [10.728492, 2.803007, 17.292498], [8.736364, 3.38812, 15.854949], [7.713508, 7.483908, 18.730046], [9.19421, 8.94669, 17.292498], [7.202081, 9.531802, 15.854949], [6.744234, 3.973232, 18.730046], [8.224936, 5.436014, 17.292498], [6.232807, 6.021127, 15.854949], [5.77496, 0.462556, 18.730046], [7.255662, 1.925338, 17.292498], [5.263533, 2.510451, 15.854949], [5.209952, 10.116915, 18.730046], [6.690654, 11.579696, 17.292498], [4.698525, 12.164809, 15.854949], [4.240677, 6.606239, 18.730046], [5.721379, 8.069021, 17.292498], [3.729251, 8.654133, 15.854949], [3.271403, 3.095563, 18.730046], [4.752105, 4.558345, 17.292498], [2.759976, 5.143458, 15.854949], [-0.766436, 11.872253, 18.730046], [3.782831, 1.047669, 17.292498], [1.790702, 1.632782, 15.854949], [1.737121, 9.239246, 18.730046], [3.217823, 10.702027, 17.292498], [1.225694, 11.28714, 15.854949], [0.767847, 5.72857, 18.730046], [2.248549, 7.191352, 17.292498], [0.25642, 7.776465, 15.854949], [-0.201428, 2.217894, 18.730046], [1.279274, 3.680676, 17.292498], [-0.712855, 4.265789, 15.854949], [8.682783, 10.994584, 18.730046], [0.31, 0.17, 17.292498], [11.23992, 0.755113, 15.854949], [-1.73571, 8.361577, 18.730046], [-0.255008, 9.824359, 17.292498], [-2.247137, 10.409471, 15.854949], [10.217065, 4.850901, 18.730046], [-1.224282, 6.313683, 17.292498], [9.705638, 6.898796, 15.854949]]}, "relaxed": {"symbols": ["Ti", "Ti", "N", "Br", "N", "Br", "Ti", "Ti", "N", "Br", "N", "Br", "Ti", "Ti", "N", "Br", "N", "Br", "Ti", "Ti", "N", "Br", "N", "Br", "Ti", "Ti", "N", "Br", "N", "Br", "Ti", "Ti", "N", "Br", "N", "Br", "Ti", "Ti", "N", "Br", "N", "Br", "Ti", "Ti", "N", "Br", "N", "Br", "Ti", "Ti", "N", "Br", "N", "Br", "Ti", "Ti", "N", "Br", "N", "Br", "Ti", "Ti", "N", "Br", "N", "Br", "Ti", "Ti", "N", "Br", "N", "Br", "S", "Hf", "S", "S", "Hf", "S", "S", "Hf", "S", "S", "Hf", "S", "S", "Hf", "S", "S", "Hf", "S", "S", "Hf", "S", "S", "Hf", "S", "S", "Hf", "S", "S", "Hf", "S", "S", "Hf", "S", "S", "Hf", "S", "S", "Hf", "S", "S", "Hf", "S"], "cell": [[12.922049, 0.0, 0.0], [-3.068564, 12.287365, 0.0], [0.0, 0.0, 25.756699]], "positions": [[-0.403467, 10.239584, 10.489404], [2.160449, 10.752459, 8.983609], [0.827918, 11.775578, 10.082068], [0.930898, 9.217711, 12.476377], [0.929223, 9.215512, 9.391799], [0.828043, 11.776418, 7.000026], [-0.202214, 5.120156, 10.49088], [2.362282, 5.632523, 8.984493], [1.029716, 6.656277, 10.082572], [1.130658, 4.095895, 12.477211], [1.130181, 4.096696, 9.392267], [1.029616, 6.655238, 7.000131], [2.2609, 8.192934, 10.490562], [4.82562, 8.704916, 8.984199], [3.492885, 9.728373, 10.082202], [3.594634, 7.163715, 12.476812], [3.593778, 7.168591, 9.392187], [3.492404, 9.727799, 7.000042], [4.724617, 11.26401, 10.489727], [7.289259, 11.776432, 8.984242], [9.024966, 0.512206, 10.082319], [6.052394, 10.242897, 12.476211], [6.056955, 10.240128, 9.392135], [9.024922, 0.511489, 7.00006], [4.6e-05, 0.000818, 10.487059], [2.564129, 0.511812, 8.984169], [1.23173, 1.536482, 10.082422], [-1.732431, 11.269356, 12.470861], [-1.735472, 11.262528, 9.390961], [1.230969, 1.535948, 7.000592], [2.463105, 3.071786, 10.490851], [5.026898, 3.583099, 8.984026], [3.694588, 4.608205, 10.082864], [3.793069, 2.047331, 12.475499], [3.795444, 2.048237, 9.391991], [3.695273, 4.608409, 7.000648], [4.925716, 6.144081, 10.489411], [7.490564, 6.655358, 8.98437], [6.158431, 7.679842, 10.083354], [6.260313, 5.112886, 12.470055], [6.258917, 5.11988, 9.390842], [6.1577, 7.679626, 7.000644], [7.390214, 9.215639, 10.490664], [9.954198, 9.726946, 8.984176], [8.62126, 10.751666, 10.083236], [8.720826, 8.193449, 12.478269], [8.722356, 8.191702, 9.392541], [8.622064, 10.751979, 7.000636], [5.128721, 1.023569, 10.489856], [7.69241, 1.53571, 8.983349], [6.360016, 2.559315, 10.08185], [6.455126, 0.001577, 12.474996], [6.46048, 0.000462, 9.391234], [6.360522, 2.560249, 7.000012], [7.590833, 4.09535, 10.486389], [10.15576, 4.608539, 8.983436], [8.823314, 5.63218, 10.082672], [8.92678, 3.068309, 12.462324], [8.924157, 3.072229, 9.389011], [8.823299, 5.63284, 7.000048], [10.05574, 7.167164, 10.490838], [-0.302563, 7.679375, 8.983777], [-1.635282, 8.703136, 10.082525], [-1.533726, 6.144359, 12.478811], [-1.534685, 6.144148, 9.391908], [-1.634744, 8.703883, 7.000073], [10.25648, 2.049166, 10.485097], [-0.100791, 2.561088, 8.983851], [11.488332, 3.585221, 10.081895], [11.593152, 1.026969, 12.463619], [11.589623, 1.024351, 9.389484], [11.487677, 3.584223, 7.0], [9.252001, 1.331916, 18.756479], [10.728423, 2.803805, 17.315489], [8.731708, 3.397129, 15.885302], [7.718545, 7.476002, 18.756699], [9.193255, 8.945854, 17.315195], [7.201098, 9.537136, 15.873508], [6.747784, 3.965231, 18.755882], [8.224489, 5.437428, 17.315253], [6.228965, 6.032843, 15.878383], [5.779279, 0.45386, 18.754548], [7.254947, 1.924876, 17.314528], [5.263719, 2.518038, 15.86864], [5.214251, 10.108639, 18.755892], [6.689748, 11.578617, 17.315847], [4.699108, 12.171461, 15.87223], [4.244416, 6.598269, 18.755002], [5.720903, 8.06992, 17.313479], [3.726127, 8.664437, 15.869382], [3.276154, 3.086525, 18.753749], [4.751795, 4.558513, 17.312239], [2.758215, 5.149924, 15.86685], [-0.76075, 11.864497, 18.754666], [3.782471, 1.047579, 17.310683], [1.786013, 1.638801, 15.86448], [1.741782, 9.231362, 18.754409], [3.217422, 10.702182, 17.311544], [1.222005, 11.295083, 15.864215], [0.773278, 5.719282, 18.754092], [2.248452, 7.191378, 17.311009], [0.252467, 7.780714, 15.869886], [-0.195356, 2.210364, 18.755496], [1.278711, 3.680623, 17.311387], [-0.717703, 4.270927, 15.867354], [8.68813, 10.985547, 18.75633], [0.310113, 0.169886, 17.313899], [11.234487, 0.759684, 15.884966], [-1.729957, 8.352242, 18.755409], [-0.254983, 9.824032, 17.311783], [-2.252298, 10.411945, 15.877732], [10.222946, 4.843376, 18.756368], [-1.225105, 6.313413, 17.313244], [9.70231, 6.903759, 15.871236]]}}, "notes_on_the_results": {"warnings": ["One barrier is too near zero for this method to settle the type of alignment."]}, "run_times": ["r²SCAN+rVV10 relaxation of a free sheet in VASP, on 10×8 k-points (6 atoms): 735 s on 16 vCPUs (AMD EPYC).", "r²SCAN and HSE06 bands of a free sheet in VASP, on 14×12 k-points (6 atoms): 1,091 s on 16 vCPUs (Intel Xeon).", "r²SCAN bands of a free sheet with spin–orbit coupling in VASP, on 28×24 k-points (6 atoms): 1,035 s on 16 vCPUs (AMD EPYC).", "r²SCAN+rVV10 relaxation of a free sheet in VASP, on 9×9 k-points (3 atoms): 265 s on 16 vCPUs (Intel Xeon).", "r²SCAN and HSE06 bands of a free sheet in VASP, on 18×18 k-points (3 atoms): 206 s on 16 vCPUs (Intel Xeon).", "r²SCAN bands of a free sheet with spin–orbit coupling in VASP, on 36×36 k-points (3 atoms): 525 s on 16 vCPUs (AMD EPYC).", "r²SCAN+rVV10 search for the stack's spacing in VASP, on 2×2 k-points (114 atoms): 1,177 s on 60 vCPUs (Intel Xeon).", "r²SCAN+rVV10 relaxation of the stack in VASP, on 2×2 k-points (114 atoms): 1,845 s on 60 vCPUs (AMD EPYC).", "r²SCAN+rVV10 energy and dipole of the stack in VASP, on 2×2 k-points (114 atoms): 1,110 s on 60 vCPUs (Intel Xeon).", "r²SCAN+rVV10 energy and dipole of the stack's lower sheet in VASP, on 2×2 k-points (72 atoms): 704 s on 60 vCPUs (AMD EPYC).", "r²SCAN+rVV10 energy and dipole of the stack's upper sheet in VASP, on 2×2 k-points (42 atoms): 378 s on 60 vCPUs (Intel Xeon)."]}